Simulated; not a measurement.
{"formula": "Ca2Mo3O8", "space_group": "P6_3mc", "property": "altermagnetism and spin splitting", "method": {"name": "r²SCAN+U (U = 2.7 eV on Mo)", "program": "dft", "known_error": "Its classing of a given order agreed with a second analysis for all 137 antiferromagnets in our tests, so it is as sure as the calculated order and structure."}, "notes": ["In the calculated order, spins are parallel out to 3.14 Å, and opposed in 2/3 of the Mo–Mo pairs at 3.22 Å. The real crystal's pattern can be another.", "The remaining notes are on the crystal's structure and ground state.", "The gap in r²SCAN+U may be too narrow, but a U on Mo or W can also open a gap in a crystal that is really a metal.", "r²SCAN+U can choose the wrong magnetic order, or give one to a crystal that really has none."], "caution": "The crystal's structure or ground state is in some doubt; see the notes after the results.", "values": {"is_altermagnet": false, "largest_spin_moment_within_a_sphere_μB": 1.12, "best_other_order_less_best_altermagnet_meV_per_magnetic_atom": -1.9}, "structure": {"cell": {"a": 6.361, "c": 10.209}, "sites": [["Ca", "2b", "1/3", "2/3", 0], ["Ca", "2b", "1/3", "2/3", 0.3851], ["Mo", "6c", 0.1645, 0.8355, 0.6684], ["O", "2a", 0, 0, 0.0657], ["O", "2b", "1/3", "2/3", 0.7774], ["O", "6c", 0.1623, 0.8377, 0.2522], ["O", "6c", 0.4732, 0.5268, 0.5577]], "relaxed_in": "r²SCAN+U (U = 2.7 eV on Mo)", "starting_structure": "a calculated one from the Alexandria database"}, "ground_state": {"method": "r²SCAN+U", "program": "dft", "energy_above_hull_meV_per_atom": 84, "magnetic_order": "antiferromagnetic"}, "notes_on_the_results": {"notes": ["It isn't an altermagnet, since a translation takes one spin's atoms to the other's, which makes the two spins' bands the same at every k-point. Of the orders that were searched, the best altermagnet lies 1.9 meV per Mo higher. That compares the best order of each sort on the structure and k-points of the search's rougher runs, and so leaves out what each gains by relaxing.", "The remaining notes are on the crystal's structure and ground state.", "Another structure of this formula, one from the Materials Project in space group P-1, lies 36 meV per atom below the crystal.", "In its magnetic order, a distortion strains the crystal by up to 0.5% and shifts atoms by up to 0.03 Å, which is averaged out in the structure that is given.", "A U works against bonds between atoms of Mo or W, and favours moments in their place. In this crystal, atoms of Mo or W have moments, and their polyhedra share edges or faces. Not all such neighbours really bond. But if these do, their moments, their couplings and the gap may be false, and a form with shorter bonds may be more stable. An oxide may also seem much more stable than it is: of 36 with such moments, the U lowered the energy above the hull in 28, and by over 100 meV per atom in 11."]}}